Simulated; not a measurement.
{"formula": "Ba4Sb2O", "space_group": "I4/mmm", "property": "refractive index and optical absorption", "method": {"name": "r²SCAN+rVV10 by independent particles, moved to HSE06's gap, without excitons, local fields, phonons or spin–orbit coupling", "program": "dft", "known_error": "In our tests on 54 crystals with direct gaps over 1.2 eV, it missed the refractive index measured below the gap by 3% on average, while Abbe numbers were about a quarter too high, and absorption near the edge was often only half the measured."}, "notes": ["If p, d or f levels of Sb form a band edge, spin–orbit coupling mixes them, which can shrink the spread between polarisations.", "The onsets share the error of HSE06's gap. In our tests on 150 semiconductors to which it gave 1 to 4 eV, HSE06 missed the measured gap by 0.3 eV on average, and was up to about 1 eV too narrow in ionic ones.", "Coordinates of k are in the reciprocal axes of the conventional cell.", "The remaining notes are on the crystal's structure and ground state.", "Without spin–orbit coupling, a narrow gap in r²SCAN+rVV10 of a compound of Sb, Te, Hg or Tl can be too wide as well as too narrow.", "With spin–orbit coupling a gap in r²SCAN+rVV10 is usually too narrow, so it needn't be nearer the real one than the gap without."], "caution": "Some of these results are doubtful; see the notes after them.", "values": {"refractive_index_at_long_wavelengths": 2.83, "electronic_permittivity": 8.02, "refractive_index_at_589_nm": 3.42, "refractive_index_at_589_nm_by_polarisation": {"across c": 3.29, "along c": 3.68}, "birefringence_at_long_wavelengths": 0.091, "birefringence_at_589_nm": 0.39, "abbe_number": null, "onset_of_direct_absorption_at_1_per_μm_eV": 1.18, "onset_above_band_gap_eV": 0.02, "onset_of_direct_absorption_at_10_per_μm_eV": 2.08, "direct_absorption_at_589_nm_per_μm": 10, "efficiency_of_an_ideal_solar_cell_0.5_μm_thick_by_direct_absorption_percent": 31.8}, "structure": {"cell": {"a": 5.247, "c": 18.236}, "sites": [["Ba", "4c", 0, 0.5, 0], ["Ba", "4e", 0, 0, 0.1704], ["Sb", "4e", 0, 0, 0.3623], ["O", "2a", 0, 0, 0]], "relaxed_in": "r²SCAN+rVV10", "starting_structure": "a calculated one from the Materials Project"}, "ground_state": {"method": "r²SCAN+rVV10", "program": "dft", "energy_above_hull_meV_per_atom": 0, "magnetic_order": "none"}, "notes_on_the_results": {"notes": ["Every transition is moved up by 0.25 eV, which makes the least direct gap 1.16 eV, as in HSE06. That is also its band gap.", "The transition across r²SCAN+rVV10's least direct gap, at the zone-boundary point k = (0, 0, 1), is allowed: its Kane energy 2|p|²/m is 2.9 eV, as a mean over polarisations (4.3 across c and 0.00 along c). That is summed over the 2 transitions within about 0.03 eV of the lowest.", "Some polarisation reaches 1 per μm at 1.17 eV, and at 1.74 eV all of them do, a spread of 0.57 eV. By axis, it is first reached at 1.17 eV across c and 1.74 eV along c.", "Up to 8 eV, the mean ε₂, smoothed, has peaks of 8.9 at 2.7 eV, 7.5 at 3.8 eV and 8.1 at 4.6 eV.", "Light of 589 nm lies above the direct gap, so the index there is the real part of a complex one, which we haven't tested and which can change fast with the wavelength. The mean index doesn't rise from 656 nm to 486, where it is 3.30 and 3.28, so it has no Abbe number.", "Sunlight (AM1.5G) offers 42.0 mA/cm² above the band gap of 1.16 eV, of which a film 500 nm thick on a mirror, with no reflection at its front, absorbs 40.0. With only the radiative loss of a perfect absorber with that gap, a film's efficiency would be 31.8%.", "Spin–orbit coupling, which is left out, narrows the least direct gap by 0.21 eV, and may move the onsets by as much."]}, "run_times": {"this_property": ["HSE06 single point with band energies (7 atoms, 75 k-points, bands at 3 k-points): 50 s on 16 vCPUs (AMD EPYC).", "r²SCAN+rVV10 single point with independent-particle optics, 2 runs (7 atoms, 147 k-points): 16 s (1 k-point for the optics, 33 empty bands) and 2.0 min (64 empty bands) on 4 vCPUs (AMD EPYC).", "Together these used 22 vCPU-minutes."]}}